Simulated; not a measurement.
{"formula": "Y3Ga5O12", "space_group": "Ia-3d", "property": "the elastic constants, and the bulk, shear and Young's moduli", "method": {"name": "small strains, starting from the crystal as relaxed in revPBE+D3", "program": "our DFT code", "run_in": "revPBE+D3", "as_run": ["Our DFT code strained the relaxed crystal, in revPBE+D3."], "in_general": "The cell is strained slightly along each independent direction, its atoms are relaxed, and the elastic constants are read from the stresses, in the ground state's own method and magnetic order. The moduli are Hill's means for a dense polycrystal at 0 K. They say how a perfect crystal gives at first, and nothing of when it yields or breaks. Our DFT code, VASP or ABINIT gives the forces and stresses, and our own scripts fit the constants to them. Outside our DFT code they also relax the atoms, and they correct VASP's stress for its cutoff."}, "notes": ["Our DFT code strained the relaxed crystal, in revPBE+D3."], "values": {"bulk_modulus_in_GPa": 159, "shear_modulus_in_GPa": 82, "Young's_modulus_in_GPa": 209}, "structure": {"cell": {"a": 12.34}, "sites": [["Y", "24c", 0.125, 0, 0.25], ["Ga", "16a", 0, 0, 0], ["Ga", "24d", 0.375, 0, 0.25], ["O", "96h", 0.0271, 0.0565, 0.6502]], "relaxed_in": "revPBE+D3", "starting_structure": "a measured one from the Crystallography Open Database"}, "notes_on_the_results": {"notes": ["Elastic constants in GPa (atoms relaxed under strains of about 1%): C₁₁ = 260, C₁₂ = 109, C₄₄ = 85.7.", "A polycrystal, by Hill's mean: bulk modulus 159 GPa, shear modulus 81.5 GPa, Young's modulus 209 GPa, Poisson's ratio 0.28."]}, "run_times": {"this_calculation": ["Our DFT code, revPBE+D3 relaxation in a fixed cell for the elastic constants, 2 runs (80 atoms, 3×3×3 k-mesh, 6 steps): 88 s to 2.0 min each on 16 vCPUs (AMD EPYC)."]}}